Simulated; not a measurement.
{"material": "amorphous SiO₂/largely crystalline HfO₂ with an oxide layer of 75% Mo and 25% Sc", "family": "dipole layers between amorphous silica and largely crystalline hafnia", "design": {"dopant": "Sc", "codopant": "Mo", "share": 75}, "added_cations_1e14_per_cm2": {"Mo": 5.44, "Sc": 1.81}, "method": "Learned potentials made this structure. NEP89 quenched the two films, and PET-MAD relaxed them, and then, with every mass set to 25 u, melted the middle of the stack at 5000 K, held it at 3200 K for 4.5 ps, cooled it to 1400 K in 9 ps and then to 100 K, and relaxed it. r²SCAN at 500 eV (PAW, Γ point, dipole correction) then relaxed it for up to 12 steps, towards 0.12 eV/Å. Atoms tagged 0 stayed where the potentials put them, and those tagged 2 moved as one body. The undoped stacks' and crystalline oxides' values were calculated beforehand in the DFT code, with the same PAW files. A threshold shift is the vacuum step of a blank, which is the same stack with a layer of HfO₂, less this stack's.", "check_against_measurements": "This method missed its check: for six elements, differences between mean shifts were 0.32 V off, where 0.25 was allowed and predicting no change gives 0.44. That supports a large change's direction, and not its size. The other quantities are unchecked. No measured shift was compared for Mo. Measured with Sc alone, in other stacks: −0.05 V for a whole film of its oxide, with fixed charge taken out (Adachi et al., ECS Transactions 11(4), 157, 2007).", "limits": "There is no silicon channel, gate metal or fixed charge, and the layer was put at the interface by hand. The potentials have no explicit long-range electrostatics. PET-MAD's energies favour large dipoles more than r²SCAN's do, so it probably exaggerates differences between layers. The slab's free faces can set its gap. The melt's height is fixed by an assumed volume for each oxide, which the added thickness mostly repeats.", "note": "This is one small glass. Its step scatters from glass to glass by 0.6 to 1.2 V, depending on the layer, so only the mean of many is a prediction. A state's shares are as the DFT code divides it among the atoms, and another division would give other shares.", "zero_of_the_shifts": "The blank only adds HfO₂ to HfO₂, which should shift nothing, yet its vacuum step lies 0.26 ± 0.05 V from that of the stack with no layer, for an unknown cause. So the zero of these shifts is unsure by about that much, and those from the blank were mostly more negative than the measured ones. This layer's mean shift is negative from the blank and positive from the stack with no layer, so the calculation doesn't show which way it moves a threshold.", "threshold_shift_of_all_cells_V": {"mean": -0.142, "standard_error": 0.07, "cells": 127, "mean_from_the_stack_with_no_layer": 0.121}, "r2SCAN": {"vacuum_step_hafnia_less_silica_eV": -2.709, "slab_gap_eV": 2.179, "highest_filled_state_shares": {"O": 0.95, "Si": 0.03, "Hf": 0.0, "Sc": 0.02, "Mo": 0.0}, "lowest_empty_state_shares": {"O": 0.38, "Si": 0.0, "Hf": 0.05, "Sc": 0.0, "Mo": 0.57}, "threshold_shift_V": 0.804, "largest_force_left_eV_per_angstrom": 0.458, "dopants": {"Mo": {"effective_coordination_number": 4.05, "oxygen_bond_angstrom": 1.8, "share_of_its_oxygens_on_Si": 0.08, "share_of_its_oxygens_on_Hf": 0.52}, "Sc": {"effective_coordination_number": 4.31, "oxygen_bond_angstrom": 2.014, "share_of_its_oxygens_on_Si": 0.4, "share_of_its_oxygens_on_Hf": 0.3}}, "Si_O_Si_bridges": 44, "oxygens_on_one_Si": 8, "O_O_bonds": 0}, "structure_from_the_learned_potentials": {"cell_angstrom": [10.5, 10.5, 31.0], "elements": "O O O O O Si O Si O O O O Si O Si O Si O Si O O O O Si O Si Si Si O Si O O O Si O Si Si O Si Si O O Si O O Si O Si O O O O O O O Si Si O O O O Si O O O O O O Si O O Si O Hf O O O O Hf Hf O O Hf O O Hf O O Hf O Hf O O O O O Hf O Hf O O O O O O O Hf O O O Hf Hf Hf O O Hf O Hf Hf O O O Hf Hf Hf O O O O O O Hf Hf Hf O O Hf O O O O O O Hf O O Sc O Mo O Mo O Mo O O Mo O Sc Mo O O O O O O O O O O O Mo O O", "tags": "00010111010101100110000000010110111000000010110111001100010111111011110112222121121122112121222212112222122121122112121222111122211211121111121211111111111111111111111111111", "positions_angstrom": [[1.98, 3.914, 8.257], [7.871, 2.614, 8.375], [5.545, 5.747, 6.879], [5.131, 8.053, 10.754], [4.013, 0.08, 6.299], [2.208, 2.247, 11.583], [4.791, 6.221, 13.122], [0.968, 4.942, 11.888], [9.98, 6.447, 5.497], [1.684, 1.388, 17.272], [4.756, 4.007, 8.646], [3.326, 2.856, 10.584], [0.583, 4.335, 8.986], [5.794, 1.952, 10.358], [3.977, 8.828, 11.619], [0.914, 9.46, 9.236], [7.845, 2.907, 6.76], [10.17, 5.454, 12.64], [2.066, 10.425, 9.795], [8.814, 4.104, 6.239], [8.344, 1.584, 5.924], [6.611, 7.559, 8.556], [1.002, 4.284, 5.843], [5.262, 9.753, 6.915], [1.362, 9.98, 6.723], [8.335, 0.04, 6.447], [10.143, 5.045, 6.338], [6.922, 0.856, 10.903], [5.351, 8.254, 6.291], [5.438, 4.806, 12.672], [6.879, 9.895, 10.172], [2.798, 0.661, 8.55], [8.356, 4.981, 17.075], [5.621, 0.097, 13.492], [2.894, 1.753, 12.953], [9.176, 7.733, 6.136], [5.084, 4.227, 7.077], [10.095, 8.07, 7.432], [2.203, 3.553, 6.669], [0.196, 9.522, 7.788], [6.27, 3.27, 6.509], [4.989, 9.603, 8.502], [3.9, 2.395, 14.035], [9.394, 0.018, 7.702], [8.407, 1.458, 10.62], [4.826, 3.289, 10.125], [2.123, 1.965, 6.364], [3.247, 6.56, 13.34], [6.838, 0.634, 12.539], [5.27, 4.501, 11.091], [6.756, 10.362, 6.786], [8.835, 9.25, 5.518], [3.08, 8.016, 12.69], [4.574, 10.095, 12.384], [10.26, 2.956, 9.159], [2.582, 0.539, 6.951], [6.294, 7.138, 7.009], [3.012, 9.377, 10.498], [7.734, 7.048, 6.328], [0.108, 6.861, 16.106], [8.419, 4.046, 10.616], [5.213, 9.132, 16.09], [8.388, 6.449, 14.706], [2.312, 5.514, 12.576], [1.506, 0.999, 10.85], [10.331, 5.324, 7.94], [1.044, 3.302, 11.984], [0.936, 5.215, 10.29], [8.739, 2.782, 9.717], [4.55, 3.73, 13.488], [3.7, 4.014, 6.261], [5.936, 8.736, 9.51], [0.125, 5.282, 18.943], [1.88, 7.362, 23.975], [5.377, 0.678, 25.503], [0.129, 0.992, 23.676], [5.376, 3.486, 25.441], [3.51, 0.911, 19.59], [8.88, 2.111, 23.97], [7.101, 6.111, 21.173], [5.58, 1.662, 17.834], [1.877, 0.679, 25.498], [3.688, 4.365, 21.378], [6.977, 0.975, 20.515], [5.381, 8.739, 25.449], [5.38, 7.363, 23.98], [10.319, 3.058, 17.14], [0.104, 7.861, 19.915], [3.63, 10.027, 25.074], [1.815, 7.627, 21.827], [0.131, 10.029, 25.072], [0.538, 1.908, 14.752], [3.629, 0.993, 23.683], [8.88, 5.926, 25.5], [5.375, 5.925, 25.503], [7.133, 8.771, 23.498], [7.183, 0.464, 18.523], [0.129, 6.245, 23.681], [0.307, 3.329, 21.408], [9.019, 10.186, 17.707], [1.878, 5.925, 25.496], [3.629, 6.246, 23.68], [1.876, 3.486, 25.436], [7.129, 6.246, 23.688], [0.902, 9.385, 16.96], [3.623, 3.515, 23.486], [0.127, 4.775, 25.065], [9.314, 9.263, 15.073], [0.129, 8.766, 23.495], [6.595, 6.33, 19.338], [1.449, 6.462, 19.842], [3.625, 4.776, 25.067], [5.378, 2.111, 23.974], [8.948, 2.335, 21.93], [3.569, 6.198, 20.577], [7.131, 10.029, 25.079], [5.005, 2.185, 21.814], [1.878, 2.11, 23.967], [7.128, 2.894, 21.269], [1.882, 8.737, 25.444], [8.878, 3.487, 25.439], [0.124, 3.517, 23.482], [0.408, 9.285, 21.184], [9.128, 4.035, 18.689], [10.398, 1.137, 18.298], [0.836, 10.467, 19.565], [7.127, 3.52, 23.488], [7.129, 0.996, 23.689], [8.881, 8.738, 25.452], [2.866, 6.578, 14.956], [8.474, 1.998, 18.464], [7.127, 4.776, 25.072], [7.294, 9.462, 21.471], [3.724, 8.159, 21.271], [9.115, 10.063, 21.474], [8.884, 0.68, 25.5], [6.702, 7.713, 17.976], [0.07, 2.667, 19.626], [5.617, 7.503, 21.847], [6.987, 9.075, 19.526], [2.331, 10.19, 21.73], [3.638, 8.769, 23.493], [3.193, 8.677, 19.492], [8.88, 7.365, 23.98], [1.562, 4.866, 21.249], [2.09, 6.977, 17.849], [2.587, 9.93, 18.044], [8.528, 7.635, 17.372], [1.282, 2.735, 15.995], [6.944, 4.802, 13.082], [1.859, 6.004, 16.384], [8.935, 3.794, 14.6], [9.788, 8.724, 16.582], [8.52, 4.524, 20.752], [5.734, 4.618, 21.58], [9.247, 5.253, 15.509], [6.375, 9.711, 17.129], [8.65, 4.223, 12.542], [3.667, 0.824, 21.289], [3.897, 3.611, 19.518], [5.364, 7.559, 16.521], [3.047, 2.761, 15.361], [3.793, 9.729, 16.518], [5.246, 4.382, 16.987], [5.789, 9.41, 14.583], [2.096, 2.328, 21.796], [8.397, 7.514, 21.796], [6.761, 3.63, 19.268], [0.732, 4.664, 15.388], [2.432, 4.526, 17.082], [5.259, 3.355, 18.317], [5.054, 1.33, 14.37], [4.95, 10.032, 21.487]]}, "structure_after_r2SCAN": {"cell_angstrom": [10.5, 10.5, 31.0], "elements": "O O O O O Si O Si O O O O Si O Si O Si O Si O O O O Si O Si Si Si O Si O O O Si O Si Si O Si Si O O Si O O Si O Si O O O O O O O Si Si O O O O Si O O O O O O Si O O Si O Hf O O O O Hf Hf O O Hf O O Hf O O Hf O Hf O O O O O Hf O Hf O O O O O O O Hf O O O Hf Hf Hf O O Hf O Hf Hf O O O Hf Hf Hf O O O O O O Hf Hf Hf O O Hf O O O O O O Hf O O Sc O Mo O Mo O Mo O O Mo O Sc Mo O O O O O O O O O O O Mo O O", "tags": "00010111010101100110000000010110111000000010110111001100010111111011110112222121121122112121222212112222122121122112121222111122211211121111121211111111111111111111111111111", "positions_angstrom": [[1.98, 3.914, 8.257], [7.871, 2.614, 8.375], [5.545, 5.747, 6.879], [5.004, 7.996, 10.677], [4.013, 0.08, 6.299], [2.305, 2.215, 11.577], [4.816, 6.219, 13.023], [1.002, 4.894, 11.94], [9.98, 6.447, 5.497], [2.072, 1.391, 17.37], [4.756, 4.007, 8.646], [3.437, 2.84, 10.611], [0.583, 4.335, 8.986], [5.874, 1.9, 10.326], [4.01, 8.839, 11.66], [0.914, 9.46, 9.236], [7.845, 2.907, 6.76], [10.175, 5.294, 12.714], [2.041, 10.472, 9.803], [8.814, 4.104, 6.239], [8.344, 1.584, 5.924], [6.611, 7.559, 8.556], [1.002, 4.284, 5.843], [5.262, 9.753, 6.915], [1.362, 9.98, 6.723], [8.335, 0.04, 6.447], [10.143, 5.045, 6.338], [7.01, 0.786, 10.828], [5.351, 8.254, 6.291], [5.503, 4.802, 12.642], [6.848, 9.791, 10.218], [2.798, 0.661, 8.55], [8.896, 5.081, 17.263], [5.921, 0.07, 13.491], [3.033, 1.595, 12.894], [9.176, 7.733, 6.136], [5.084, 4.227, 7.077], [10.095, 8.07, 7.432], [2.203, 3.553, 6.669], [0.196, 9.522, 7.788], [6.27, 3.27, 6.509], [4.989, 9.603, 8.502], [4.063, 2.307, 13.908], [9.394, 0.018, 7.702], [8.504, 1.256, 10.434], [4.923, 3.263, 10.105], [2.123, 1.965, 6.364], [3.295, 6.594, 13.34], [7.042, 0.658, 12.473], [5.448, 4.458, 11.061], [6.756, 10.362, 6.786], [8.835, 9.25, 5.518], [3.071, 8.049, 12.713], [4.862, 9.864, 12.532], [10.26, 2.956, 9.159], [2.582, 0.539, 6.951], [6.294, 7.138, 7.009], [3.058, 9.638, 10.682], [7.734, 7.048, 6.328], [0.57, 6.758, 16.573], [8.409, 3.796, 10.788], [5.747, 9.32, 16.206], [8.96, 6.478, 14.834], [2.273, 5.592, 12.649], [1.451, 1.103, 10.789], [10.331, 5.324, 7.94], [1.226, 3.288, 12.108], [0.922, 5.153, 10.34], [8.768, 2.682, 9.709], [4.545, 3.714, 13.369], [3.7, 4.014, 6.261], [5.893, 8.694, 9.5], [0.634, 5.171, 19.701], [2.406, 7.606, 24.12], [5.904, 0.923, 25.648], [0.656, 1.236, 23.822], [5.903, 3.73, 25.586], [3.997, 1.14, 19.714], [9.407, 2.356, 24.115], [7.629, 6.353, 21.357], [6.101, 1.861, 18.032], [2.404, 0.923, 25.643], [4.243, 4.534, 21.594], [7.505, 1.178, 20.639], [5.908, 8.983, 25.594], [5.907, 7.607, 24.124], [10.901, 3.264, 17.48], [0.713, 7.967, 19.992], [4.157, 10.272, 25.219], [2.351, 7.839, 21.946], [0.658, 10.274, 25.218], [0.722, 2.035, 14.981], [4.156, 1.237, 23.828], [9.407, 6.171, 25.645], [5.902, 6.169, 25.648], [7.66, 9.015, 23.643], [7.688, 0.61, 18.65], [0.656, 6.489, 23.826], [0.518, 3.939, 21.465], [9.639, 10.282, 17.958], [2.405, 6.17, 25.641], [4.156, 6.49, 23.825], [2.402, 3.73, 25.58], [7.656, 6.491, 23.832], [1.57, 9.152, 17.309], [4.15, 3.76, 23.63], [0.654, 5.019, 25.21], [10.082, 9.204, 15.374], [0.656, 9.01, 23.64], [7.123, 6.482, 19.511], [2.069, 6.563, 20.133], [4.152, 5.02, 25.212], [5.905, 2.356, 24.119], [9.401, 2.558, 22.116], [4.132, 6.414, 20.782], [7.657, 10.273, 25.224], [5.563, 2.45, 21.965], [2.405, 2.355, 24.112], [7.588, 3.086, 21.474], [2.409, 8.981, 25.589], [9.405, 3.732, 25.584], [0.651, 3.761, 23.627], [0.896, 9.412, 21.284], [9.541, 4.101, 18.844], [10.922, 1.309, 18.576], [1.426, 10.551, 19.694], [7.654, 3.764, 23.633], [7.656, 1.241, 23.834], [9.408, 8.982, 25.597], [3.084, 6.64, 15.004], [8.956, 2.142, 18.503], [7.654, 5.021, 25.217], [7.746, 9.73, 21.612], [4.284, 8.445, 21.401], [9.613, 10.228, 21.523], [9.411, 0.924, 25.645], [7.154, 7.874, 18.158], [0.431, 2.672, 20.021], [6.186, 7.798, 21.98], [7.46, 9.262, 19.676], [2.844, 10.338, 21.828], [4.165, 9.014, 23.638], [3.908, 8.866, 19.57], [9.407, 7.609, 24.125], [2.228, 5.06, 21.654], [2.726, 6.745, 18.093], [3.163, 10.109, 18.199], [8.984, 7.726, 17.596], [1.681, 2.781, 16.128], [6.971, 4.81, 13.208], [2.273, 6.019, 16.534], [9.032, 3.745, 14.793], [10.376, 8.758, 16.954], [9.043, 4.722, 21.02], [6.284, 4.871, 21.774], [9.662, 5.163, 15.586], [6.938, 9.888, 17.228], [8.641, 4.096, 12.681], [4.067, 1.107, 21.427], [4.46, 3.86, 19.661], [5.853, 7.754, 16.67], [3.321, 2.649, 15.317], [4.361, 9.977, 16.648], [5.787, 4.553, 17.149], [6.305, 9.558, 14.693], [2.801, 2.517, 21.911], [8.983, 7.701, 21.979], [7.355, 3.816, 19.455], [1.075, 4.688, 15.423], [2.834, 4.428, 17.024], [5.819, 3.562, 18.5], [5.284, 1.344, 14.254], [5.446, 10.333, 21.664]]}, "run_times": ["melt and quench of 2 cells with the learned potential PET-MAD, 64 runs (173 atoms): 3,276 to 6,754 s each on 4 vCPUs (AMD EPYC).", "r²SCAN relaxation, 128 runs (173 atoms): 110 to 1,056 s each on 16 vCPUs (AMD EPYC, Intel Xeon).", "HSE06 single point, 4 runs (173 atoms): 512 to 878 s each on 16 vCPUs (AMD EPYC, Intel Xeon)."]}